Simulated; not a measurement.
{"formula": "CoRh7", "space_group": "Fm-3m", "property": "magnetic ground state among collinear orders", "method": {"name": "r²SCAN", "program": "dft", "known_error": "On metals of V to Ni other than oxides and halides in our tests, it told rightly whether a magnet has a net moment or is an antiferromagnet in 82 of 96, made strong magnets' net moments 14% too large on average, and gave moments to 13 of 22 that have no magnetic order. Its competing phases and elements may have used any of our builds. Put on one zero, their energies agreed within 0.13 meV per atom in nine of ten, but about one magnetic run in fifty ended in another state."}, "notes": ["The moments are spins alone, and a site's is that within a sphere whose radius is about 0.4 of its atom's shortest bond.", "A label such as Rh1 counts that element's sites, in the structure's order.", "Moments that are too large can reverse the polarisation's sign, as they do in iron.", "r²SCAN puts the magnetic metals Cr, Fe and Co too low in energy beside many of their compounds, so one that has been made can seem unstable, most of all where that element is among its competing phases.", "In our tests r²SCAN made most magnetic metals' net moments too large, a few by over half. A weak moment can be several times too large, and even a large one may not be real."], "caution": "Some of these results are doubtful; see the notes after them.", "structure": {"cell": {"a": 7.561}, "sites": [["Co", "4a", 0, 0, 0], ["Rh", "4b", 0.5, 0.5, 0.5], ["Rh", "24d", 0, 0.25, 0.25]], "relaxed_in": "r²SCAN", "starting_structure": "a calculated one from the Alexandria database"}, "values": {"magnetic_order": "ferromagnetic", "kind_of_order_is_decided_in_this_method": false, "net_moment_μB_per_formula_unit": 4.05, "magnetisation_T": 0.44, "site_moments_μB": {"Co": 2.33, "Rh1": 0.14, "Rh2": 0.29}, "spin_polarisation_at_fermi_level_percent": -12, "list_of_orders": [{"order": "spins opposed in 2/3 of the Co–Co pairs at 5.35 Å", "energy_meV_per_magnetic_atom": -3.2}, {"order": "parallel spins", "energy_meV_per_magnetic_atom": 0}, {"order": "spins opposed in half of the Co–Co pairs at 5.35 Å", "energy_meV_per_magnetic_atom": 18.1}, {"order": "no moments", "energy_meV_per_magnetic_atom": 604}]}, "ground_state": {"method": "r²SCAN", "program": "dft", "energy_above_hull_meV_per_atom": 21}, "notes_on_the_results": {"notes": ["By their coarse meshes of k-points, the list's energies can be several meV off.", "The polarisation is averaged over about 0.1 eV, and is negative since it favours the minority spin.", "The magnetic order is undecided, since the lowest states are too close to rank with confidence. One of them has opposed spins and no net moment, and the values are for another.", "This is the lowest state found from five collinear starts. The list's distances and energies, per Co, are from rougher runs with fewer k-points, on the structure relaxed from parallel spins. With the two compared states relaxed and with the full k-points, the best other state lies 3.7 meV per Co higher."]}}